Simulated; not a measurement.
{"series": "decomposition of an adsorbed fragment, as the reaction changes (crystal: GaN; face: (10-10); cover of the other sites: none; site: two bonded surface atoms; other atom's group: H)", "what_changes": "the reaction", "about": "These values are gathered from the members' own records, and the series may have further members that aren't given here. A pair of members is compared in the methods that have both. The methods disagree on it if two put it in opposite orders, each by more than any stated margin, and it's otherwise too close to tell if one is within that margin. Signs are counted likewise. A percentage is null where the mean size is within the margin. Agreement between methods doesn't show that they're right.", "quantities": [{"quantity": "the barrier from the lowest earlier minimum on the surface to the saddle, in eV", "methods_and_checks": ["Plane-wave PAW DFT on slabs in the DFT code, with no zero-point terms. A learned potential proposed the structures, r²SCAN+rVV10 converged them, and any other method is a single point on those. This sort of step missed our check against measurements. Against a barrier that we estimated from the measured lifetime of SiH₃ on Si(001) and an assumed prefactor, with zero-point terms added and the lowest of our mechanisms, r²SCAN+rVV10 was 0.34 eV too low (36% of its size). On the same structures the error was 0.34 eV (37%) in HSE06-D3(BJ), 0.53 eV (56%) in rev-vdW-DF2, 0.40 eV (43%) in RPBE. RPBE has no dispersion term, so can put a state that dispersion binds, as it does a large adsorbed molecule, far too high. The methods' agreement is therefore also counted without it."], "members": [{"member": "CH₃* → CH₂* + H*, at two bonded surface atoms (Ga–CH₃ and N–H)", "r²SCAN+rVV10": 2.32, "HSE06-D3(BJ)": 2.38, "rev-vdW-DF2": 2.24, "RPBE": 2.35, "ωB97M-V": 2.52}, {"member": "NH₂* → NH* + H*, at two bonded surface atoms (Ga–NH₂ and N–H)", "note": "Its own record lists a doubt.", "r²SCAN+rVV10": 1.52, "HSE06-D3(BJ)": 1.55, "rev-vdW-DF2": 1.45, "RPBE": 1.52, "ωB97M-V": 1.69}, {"member": "OH* → O* + H*, at two bonded surface atoms (Ga–OH and N–H)", "r²SCAN+rVV10": 1.47, "HSE06-D3(BJ)": 1.57, "rev-vdW-DF2": 1.29, "RPBE": 1.33, "ωB97M-V": 1.6}], "agreement": {"margin": 0.03, "all methods but RPBE": {"on_each_member's_sign": {"agree": 3, "disagree": 0}, "on_each_pair's_order": {"agree": 2, "disagree": 0, "too_close_to_tell": 1}}, "all methods": {"on_each_member's_sign": {"agree": 3, "disagree": 0}, "on_each_pair's_order": {"agree": 2, "disagree": 0, "too_close_to_tell": 1}}, "HSE06-D3(BJ) against r²SCAN+rVV10": {"on_each_member's_sign": {"agree": 3, "disagree": 0}, "on_each_pair's_order": {"agree": 2, "disagree": 0, "too_close_to_tell": 1}, "mean_difference": 0.0633, "mean_absolute_difference_as_percent_of_the_mean_size": 3.6, "mean_absolute_difference_in_changes_between_members_as_percent_of_their_mean_size": 8.2}, "rev-vdW-DF2 against r²SCAN+rVV10": {"on_each_member's_sign": {"agree": 3, "disagree": 0}, "on_each_pair's_order": {"agree": 3, "disagree": 0}, "mean_difference": -0.11, "mean_absolute_difference_as_percent_of_the_mean_size": 6.2, "mean_absolute_difference_in_changes_between_members_as_percent_of_their_mean_size": 12.9}, "ωB97M-V against r²SCAN+rVV10": {"on_each_member's_sign": {"agree": 3, "disagree": 0}, "on_each_pair's_order": {"agree": 3, "disagree": 0}, "mean_difference": 0.167, "mean_absolute_difference_as_percent_of_the_mean_size": 9.4, "mean_absolute_difference_in_changes_between_members_as_percent_of_their_mean_size": 8.2}, "RPBE against r²SCAN+rVV10": {"on_each_member's_sign": {"agree": 3, "disagree": 0}, "on_each_pair's_order": {"agree": 3, "disagree": 0}, "mean_difference": -0.0367, "mean_absolute_difference_as_percent_of_the_mean_size": 3.2, "mean_absolute_difference_in_changes_between_members_as_percent_of_their_mean_size": 20.0}}}, {"quantity": "the largest rise on the whole way from the reactants to the products, any desorption included, in eV", "methods_and_checks": ["Plane-wave PAW DFT on slabs in the DFT code, with no zero-point terms. A learned potential proposed the structures, r²SCAN+rVV10 converged them, and any other method is a single point on those. This sort of step missed our check against measurements. Against a barrier that we estimated from the measured lifetime of SiH₃ on Si(001) and an assumed prefactor, with zero-point terms added and the lowest of our mechanisms, r²SCAN+rVV10 was 0.34 eV too low (36% of its size). On the same structures the error was 0.34 eV (37%) in HSE06-D3(BJ), 0.53 eV (56%) in rev-vdW-DF2, 0.40 eV (43%) in RPBE. RPBE has no dispersion term, so can put a state that dispersion binds, as it does a large adsorbed molecule, far too high. The methods' agreement is therefore also counted without it."], "members": [{"member": "CH₃* → CH₂* + H*, at two bonded surface atoms (Ga–CH₃ and N–H)", "r²SCAN+rVV10": 2.32, "HSE06-D3(BJ)": 2.38, "rev-vdW-DF2": 2.24, "RPBE": 2.35, "ωB97M-V": 2.52}, {"member": "NH₂* → NH* + H*, at two bonded surface atoms (Ga–NH₂ and N–H)", "note": "Its own record lists a doubt.", "r²SCAN+rVV10": 1.52, "HSE06-D3(BJ)": 1.55, "rev-vdW-DF2": 1.45, "RPBE": 1.52, "ωB97M-V": 1.69}, {"member": "OH* → O* + H*, at two bonded surface atoms (Ga–OH and N–H)", "r²SCAN+rVV10": 1.47, "HSE06-D3(BJ)": 1.57, "rev-vdW-DF2": 1.29, "RPBE": 1.33, "ωB97M-V": 1.6}], "agreement": {"margin": 0.03, "all methods but RPBE": {"on_each_member's_sign": {"agree": 3, "disagree": 0}, "on_each_pair's_order": {"agree": 2, "disagree": 0, "too_close_to_tell": 1}}, "all methods": {"on_each_member's_sign": {"agree": 3, "disagree": 0}, "on_each_pair's_order": {"agree": 2, "disagree": 0, "too_close_to_tell": 1}}, "HSE06-D3(BJ) against r²SCAN+rVV10": {"on_each_member's_sign": {"agree": 3, "disagree": 0}, "on_each_pair's_order": {"agree": 2, "disagree": 0, "too_close_to_tell": 1}, "mean_difference": 0.0633, "mean_absolute_difference_as_percent_of_the_mean_size": 3.6, "mean_absolute_difference_in_changes_between_members_as_percent_of_their_mean_size": 8.2}, "rev-vdW-DF2 against r²SCAN+rVV10": {"on_each_member's_sign": {"agree": 3, "disagree": 0}, "on_each_pair's_order": {"agree": 3, "disagree": 0}, "mean_difference": -0.11, "mean_absolute_difference_as_percent_of_the_mean_size": 6.2, "mean_absolute_difference_in_changes_between_members_as_percent_of_their_mean_size": 12.9}, "ωB97M-V against r²SCAN+rVV10": {"on_each_member's_sign": {"agree": 3, "disagree": 0}, "on_each_pair's_order": {"agree": 3, "disagree": 0}, "mean_difference": 0.167, "mean_absolute_difference_as_percent_of_the_mean_size": 9.4, "mean_absolute_difference_in_changes_between_members_as_percent_of_their_mean_size": 8.2}, "RPBE against r²SCAN+rVV10": {"on_each_member's_sign": {"agree": 3, "disagree": 0}, "on_each_pair's_order": {"agree": 3, "disagree": 0}, "mean_difference": -0.0367, "mean_absolute_difference_as_percent_of_the_mean_size": 3.2, "mean_absolute_difference_in_changes_between_members_as_percent_of_their_mean_size": 20.0}}}, {"quantity": "the reaction energy, in eV", "methods_and_checks": ["Plane-wave PAW DFT on slabs in the DFT code, with no zero-point terms. A learned potential proposed the structures, r²SCAN+rVV10 converged them, and any other method is a single point on those. This sort of step missed our check against measurements. Against a barrier that we estimated from the measured lifetime of SiH₃ on Si(001) and an assumed prefactor, with zero-point terms added and the lowest of our mechanisms, r²SCAN+rVV10 was 0.34 eV too low (36% of its size). On the same structures the error was 0.34 eV (37%) in HSE06-D3(BJ), 0.53 eV (56%) in rev-vdW-DF2, 0.40 eV (43%) in RPBE. RPBE has no dispersion term, so can put a state that dispersion binds, as it does a large adsorbed molecule, far too high. The methods' agreement is therefore also counted without it."], "members": [{"member": "CH₃* → CH₂* + H*, at two bonded surface atoms (Ga–CH₃ and N–H)", "r²SCAN+rVV10": 0.16, "HSE06-D3(BJ)": 0.17, "rev-vdW-DF2": 0.1, "RPBE": 0.18, "ωB97M-V": 0.17}, {"member": "NH₂* → NH* + H*, at two bonded surface atoms (Ga–NH₂ and N–H)", "note": "Its own record lists a doubt.", "r²SCAN+rVV10": 0.39, "HSE06-D3(BJ)": 0.39, "rev-vdW-DF2": 0.36, "RPBE": 0.37, "ωB97M-V": 0.4}, {"member": "OH* → O* + H*, at two bonded surface atoms (Ga–OH and N–H)", "r²SCAN+rVV10": 0.34, "HSE06-D3(BJ)": 0.43, "rev-vdW-DF2": 0.27, "RPBE": 0.32, "ωB97M-V": 0.41}], "agreement": {"margin": 0.03, "all methods but RPBE": {"on_each_member's_sign": {"agree": 3, "disagree": 0}, "on_each_pair's_order": {"agree": 2, "disagree": 1}}, "all methods": {"on_each_member's_sign": {"agree": 3, "disagree": 0}, "on_each_pair's_order": {"agree": 2, "disagree": 1}}, "HSE06-D3(BJ) against r²SCAN+rVV10": {"on_each_member's_sign": {"agree": 3, "disagree": 0}, "on_each_pair's_order": {"agree": 2, "disagree": 1}, "mean_difference": 0.0333, "mean_absolute_difference_as_percent_of_the_mean_size": 11.2, "mean_absolute_difference_in_changes_between_members_as_percent_of_their_mean_size": 39.1}, "rev-vdW-DF2 against r²SCAN+rVV10": {"on_each_member's_sign": {"agree": 3, "disagree": 0}, "on_each_pair's_order": {"agree": 3, "disagree": 0}, "mean_difference": -0.0533, "mean_absolute_difference_as_percent_of_the_mean_size": 18.0, "mean_absolute_difference_in_changes_between_members_as_percent_of_their_mean_size": 17.4}, "ωB97M-V against r²SCAN+rVV10": {"on_each_member's_sign": {"agree": 3, "disagree": 0}, "on_each_pair's_order": {"agree": 2, "disagree": 0, "too_close_to_tell": 1}, "mean_difference": 0.03, "mean_absolute_difference_as_percent_of_the_mean_size": 10.1, "mean_absolute_difference_in_changes_between_members_as_percent_of_their_mean_size": 26.1}, "RPBE against r²SCAN+rVV10": {"on_each_member's_sign": {"agree": 3, "disagree": 0}, "on_each_pair's_order": {"agree": 3, "disagree": 0}, "mean_difference": -0.00667, "mean_absolute_difference_as_percent_of_the_mean_size": 6.7, "mean_absolute_difference_in_changes_between_members_as_percent_of_their_mean_size": 17.4}}}]}